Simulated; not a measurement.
{"formula": "Mg3RuPd2Ga3", "space_group": "P-62m", "property": "orbital make-up of the electronic states", "method": {"name": "r²SCAN, with Löwdin's projections of the states", "program": "our DFT code", "known_error": "In our tests on 61 crystals, our DFT code and VASP agreed within 0.05 eV on a centre and 1 point on a share nine times in ten, but another choice of orbitals often changes a share by 10 to 60% of itself, and typically moves a centre by 0.1 eV, or by 0.3 for an early metal's d and 0.7 for a metal's p."}, "notes": ["Our DFT code projects the states on free atoms' orbitals, made orthogonal by Löwdin's method, and our own script averages over energy, so counts and shares are approximate.", "A shell's centre is the mean energy of the middle 80% of its filled states, over all its element's atoms, and its marks are the means around their 10% and 90% points. Its count includes its share of the bonds, so a formally empty shell has one too.", "Energies are from the Fermi level, and states are counted down to −12 eV, or −17 for Ga 4s and Ga 4p. A shell may have gaps between its marks, so its centre is a mean and needn't be a level. Weight in a distant band can pull a mark far out, and the centre too.", "Densities of states are of both spins, and are converged to about 5%, except beside narrow peaks and in dips. Those at the Fermi level are averaged over about 0.1 eV, so beside a steep edge they take in its tail.", "The rest of the states lies in shells that aren't named, such as most elements' outer s, or in no orbital, as between the atoms. Most metals' empty p shells aren't projected on, so their neighbours' counts and shares take in part of that weight."], "structure": {"cell": {"a": 7.27, "c": 3.163}, "sites": [["Mg", "3f", 0.3878, 0, 0], ["Ru", "1a", 0, 0, 0], ["Pd", "2d", "1/3", "2/3", 0.5], ["Ga", "3g", 0.7251, 0, 0.5]], "relaxed_in": "r²SCAN", "starting_structure": "a calculated one from the Alexandria database"}, "values": {"filled_shells": {"Ru 4d": {"electrons_per_atom": 7.6, "centre_eV": -2.12, "lower_mark_eV": -4.5, "upper_mark_eV": -0.8}, "Pd 4d": {"electrons_per_atom": 9.5, "centre_eV": -3.31, "lower_mark_eV": -4.4, "upper_mark_eV": -2.1}, "Ga 4s": {"electrons_per_atom": 1.3, "centre_eV": -6.53, "lower_mark_eV": -8.7, "upper_mark_eV": -1.9}, "Ga 4p": {"electrons_per_atom": 2.5, "centre_eV": -3.11, "lower_mark_eV": -6.5, "upper_mark_eV": -0.5}}, "states_at_the_fermi_level_per_eV_per_atom": 0.32, "mean_states_per_eV_per_atom_in_ranges_from_the_fermi_level": {"−1.5 to 0 eV": 0.52, "−0.3 to 0 eV": 0.35, "0 to 0.3 eV": 0.32, "0 to 1.5 eV": 0.34}, "shares_at_the_fermi_level_percent": {"Ga 4p": 47, "Ru 4d": 14, "Pd 4d": 10, "Ga 4s": 6, "the rest": 23}, "states_at_the_fermi_level_per_eV_per_atom_of_its_element": {"Ru 4d": 0.39, "Pd 4d": 0.15, "Ga 4s": 0.059, "Ga 4p": 0.45}}, "ground_state": {"method": "r²SCAN", "program": "our DFT code", "energy_above_hull_meV_per_atom": 60, "magnetic_order": "none"}, "notes_on_the_results": {"notes": ["Within 1.5 eV of the Fermi level the density of states, per eV and atom and averaged over about 0.1 eV, is highest (0.80) at −1.35 eV. Within 1.5 eV of the Fermi level it is lowest (0.29) at +0.95 eV."]}, "run_times": {"this_property": ["Our DFT code, r²SCAN single point with density of states (9 atoms, 396 k-points, 2,541-point k-mesh for the density of states): 15 s on 16 vCPUs (AMD EPYC)."]}}